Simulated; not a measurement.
{"formula": "BiNbO4", "space_group": "P-1", "property": "point defect", "of": {"defect": "interstitial H"}, "method": {"name": "DD-RSH-CAM supercell at one k-point, with the atoms held where r²SCAN left them after a search in PBEsol, and corrected for its size", "program": "VASP 6.6.1, with our DFT code for the band gap and the permittivities, and pydefect 0.10.1 for the correction", "known_error": "Hydrogen's levels were 0.13 eV from measured ones on average in eight semiconductors, though in wide gaps it came out deep where a shallow state is also seen."}, "notes": ["Charges from +1 to −3 were calculated, in a supercell of 72 atoms whose images lie 9.7 Å apart. There, at one mean-value k-point, away from Γ, VASP relaxed 16 defect structures with PBEsol, and then, with r²SCAN, the best at each charge that the defect held. A relaxation stops, often at its first step in the second functional, once it is predicted to gain under 4 meV more in the first or 8 meV in the second, and that gain is counted. One that runs out of steps may have up to 50 meV left. The size correction (after Kumagai and Oba) uses a static permittivity of 23 to 68 by axis.", "Only its likeliest places were calculated, so a lower one may have been missed. Only the nearest neighbours are listed, so longer bonds may be left out.", "The remaining notes are on the crystal's structure and ground state.", "A real form can lie above another if it is made at high pressure or temperature. DFT can also misrank two forms, as r²SCAN puts rutile above anatase, and hcp Co above bcc.", "With spin–orbit coupling a gap in r²SCAN is usually too narrow, so it needn't be nearer the real one than the gap without."], "caution": "The crystal's structure or ground state is in some doubt; see the notes after the results.", "values": {"host_band_gap_eV": 4.45, "stable_charges": [1, 0, -1], "transition_levels": [{"charges": "+1/0", "above_valence_band_eV": 3.42, "below_conduction_band_eV": 1.03}, {"charges": "0/-1", "above_valence_band_eV": 4.13, "below_conduction_band_eV": 0.32}]}, "structure": {"cell": {"a": 5.543, "b": 7.651, "c": 7.973, "alpha": 77.79, "beta": 89.74, "gamma": 92.86}, "sites": [["Bi", "2i", 0.2169, 0.1667, 0.1264], ["Bi", "2i", 0.2651, 0.1219, 0.6282], ["Nb", "2i", 0.255, 0.6747, 0.1779], ["Nb", "2i", 0.2768, 0.6554, 0.6783], ["O", "2i", 0.0386, 0.8442, 0.6472], ["O", "2i", 0.0626, 0.4534, 0.7177], ["O", "2i", 0.0586, 0.894, 0.1765], ["O", "2i", 0.2011, 0.6704, 0.9515], ["O", "2i", 0.3434, 0.6808, 0.4472], ["O", "2i", 0.4209, 0.448, 0.2286], ["O", "2i", 0.4599, 0.1701, 0.8612], ["O", "2i", 0.4943, 0.104, 0.3219]], "relaxed_in": "r²SCAN", "starting_structure": "a measured one from the Crystallography Open Database"}, "ground_state": {"method": "r²SCAN", "program": "our DFT code", "energy_above_hull_meV_per_atom": 8, "magnetic_order": "none"}, "notes_on_the_results": {"notes": ["VASP then ran DD-RSH-CAM on four of the defect's structures and on the perfect cell, with the atoms held. Those are the states that were stable in r²SCAN or might become so, and the hybrid hasn't tested any other charge. The valence-band top is the perfect cell's highest level, moved by r²SCAN's step from its k-point to the true top, and the gap of 4.5 eV is DD-RSH-CAM's by our DFT code. These values leave out spin–orbit coupling, which narrows the ground state's gap by 0.11 eV. DD-RSH-CAM's share of exact exchange falls from 100% at short range to 17% at long range, which is the inverse of the crystal's electronic permittivity, and is half way between at 0.4 Å. Where a band edge is made of d levels whose shell isn't full, DD-RSH-CAM's gap can be far too wide: by 1 to 3 eV in the monoxides from MnO to NiO (Liu et al., 2020, J. Phys.: Condens. Matter 32, 015502). In our tests it is 0.7 eV too wide in TiO₂, whose shell is empty, and in LiCoO₂, whose cobalt has no moment, it is 6.5 eV where HSE06 gives 4.2.", "As the Fermi level rises through the gap, the defect's charge goes from +1 to 0, then −1. (+1/0) lies 3.42 eV above the valence-band top and 1.03 eV below the conduction-band bottom. (0/−1) lies 4.13 eV above the valence-band top and 0.32 eV below the conduction-band bottom.", "Counting from the valence-band top, the study from r²SCAN's energies, in HSE06's gap of 3.8 eV, has (+1/−1) at 3.20 eV. That puts (+1/−1) 0.65 eV below HSE06's conduction-band bottom.", "At a charge of +1, it has 1 O at 1.00 Å. At a charge of 0, with one unpaired electron and 77% of the atoms' spin on one Nb, it has 1 O at 0.99 Å. At a charge of −1, it has 1 Nb at 1.87 Å, 1 Bi at 2.13 Å and 1 O at 2.19 Å.", "The remaining notes are on the crystal's structure and ground state.", "The crystal lies 8 meV per atom above another structure of this formula, a measured one (COD 1532718) in space group Pnna.", "Without spin–orbit coupling, a wide gap in r²SCAN of an oxide of Bi is typically within about 10% of the measured edge of absorption."]}, "run_times": {"this_property": ["Our DFT code, r²SCAN DFPT permittivity and Born charges with their ground state (24 atoms, 30 k-points, further k-points of its own for the field's response): 32 s on 16 vCPUs (AMD EPYC).", "Our DFT code, RPA@r²SCAN dielectric matrix at one q-point with its ground state (24 atoms, 2 k-points, 1,377 empty bands, 150 eV screening cutoff): 46 s on 16 vCPUs (AMD EPYC).", "Our DFT code, DD-RSH-CAM single point (24 atoms, 18 k-points): 1.8 min on 16 vCPUs (AMD EPYC).", "Our DFT code, DD-RSH-CAM's screened stand-in single point with band energies (24 atoms, 18 k-points, bands at 1 k-point): 3.2 min on 16 vCPUs (AMD EPYC).", "Our DFT code, r²SCAN single point (24 atoms, 30 k-points): 16 s on 4 vCPUs (AMD EPYC).", "Our DFT code, HSE06 single point with band energies (24 atoms, 18 k-points, bands at 1 k-point): 85 s on 16 vCPUs (AMD EPYC).", "Our DFT code, r²SCAN single point with band energies (24 atoms, 64 k-points, bands at 4 k-points): 11 s on 16 vCPUs (AMD EPYC).", "Our DFT code, r²SCAN DFPT Γ-point phonons, permittivity and Born charges with their ground state (24 atoms, 30 k-points, further k-points of its own for the field's response): 92 s on 16 vCPUs (AMD EPYC).", "pydefect, finite-size charge corrections, 26 runs: 2 to 5 s each on 4 vCPUs, summing to 65 s.", "Its runs, timed or not, include those on the perfect crystal, and the semilocal search for the defect's structures."]}}